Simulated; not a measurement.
{"material": "amorphous SiO₂/largely crystalline HfO₂ with an oxide layer of 75% Ge and 25% Zr", "family": "dipole layers between amorphous silica and largely crystalline hafnia", "design": {"dopant": "Zr", "codopant": "Ge", "share": 75}, "added_cations_1e14_per_cm2": {"Ge": 5.44, "Zr": 1.81}, "method": "Learned potentials made this structure. NEP89 quenched the two films, and PET-MAD relaxed them, and then, with every mass set to 25 u, melted the middle of the stack at 5000 K, held it at 3200 K for 4.5 ps, cooled it to 1400 K in 9 ps and then to 100 K, and relaxed it. r²SCAN at 500 eV (PAW, Γ point, dipole correction) then relaxed it for up to 12 steps, towards 0.12 eV/Å. Atoms tagged 0 stayed where the potentials put them, and those tagged 2 moved as one body. The undoped stacks' and crystalline oxides' values were calculated beforehand in the DFT code, with the same PAW files. A threshold shift is the vacuum step of a blank, which is the same stack with a layer of HfO₂, less this stack's.", "check_against_measurements": "This method missed its check: for six elements, differences between mean shifts were 0.32 V off, where 0.25 was allowed and predicting no change gives 0.44. That supports a large change's direction, and not its size. The other quantities are unchecked. No measured shift was compared for Ge. No measured shift was compared for Zr.", "limits": "There is no silicon channel, gate metal or fixed charge, and the layer was put at the interface by hand. The potentials have no explicit long-range electrostatics. PET-MAD's energies favour large dipoles more than r²SCAN's do, so it probably exaggerates differences between layers. The slab's free faces can set its gap. The melt's height is fixed by an assumed volume for each oxide, which the added thickness mostly repeats.", "note": "This is one small glass. Its step scatters from glass to glass by 0.6 to 1.2 V, depending on the layer, so only the mean of many is a prediction. A state's shares are as the DFT code divides it among the atoms, and another division would give other shares.", "zero_of_the_shifts": "The blank only adds HfO₂ to HfO₂, which should shift nothing, yet its vacuum step lies 0.26 ± 0.05 V from that of the stack with no layer, for an unknown cause. So the zero of these shifts is unsure by about that much, and those from the blank were mostly more negative than the measured ones. This layer's mean shift is negative from the blank and positive from the stack with no layer, so the calculation doesn't show which way it moves a threshold.", "threshold_shift_of_all_cells_V": {"mean": -0.076, "standard_error": 0.07, "cells": 124, "mean_from_the_stack_with_no_layer": 0.179}, "r2SCAN": {"vacuum_step_hafnia_less_silica_eV": -1.267, "slab_gap_eV": 3.928, "highest_filled_state_shares": {"O": 0.95, "Si": 0.01, "Hf": 0.03, "Zr": 0.0, "Ge": 0.0}, "lowest_empty_state_shares": {"O": 0.55, "Si": 0.02, "Hf": 0.16, "Zr": 0.01, "Ge": 0.26}, "threshold_shift_V": -0.351, "largest_force_left_eV_per_angstrom": 0.112, "dopants": {"Ge": {"effective_coordination_number": 4.15, "oxygen_bond_angstrom": 1.764, "share_of_its_oxygens_on_Si": 0.65, "share_of_its_oxygens_on_Hf": 0.26}, "Zr": {"effective_coordination_number": 5.4, "oxygen_bond_angstrom": 2.116, "share_of_its_oxygens_on_Si": 0.3, "share_of_its_oxygens_on_Hf": 0.7}}, "Si_O_Si_bridges": 37, "oxygens_on_one_Si": 22, "O_O_bonds": 0}, "structure_from_the_learned_potentials": {"cell_angstrom": [10.5, 10.5, 29.0], "elements": "O O O O Si O Si O O O O O Si O O Si Si Si O Si Si O O O Si O Si O O Si O O O Si O O O O O Si Si O O Si O O O O O Si Si O O O O O O Si Si O Si O O O Si Si O O Si O O Si O O Hf Hf O O O O O O O O O Hf Hf O Hf O Hf Hf Hf Hf O O Hf O Hf O O O O O O O O Hf Hf O Hf Hf Hf O O O Hf O O O O O O Hf O Hf O O O O O O Hf Hf O O O Hf O O O O Hf Hf O O Zr Zr Ge O Ge O Ge O O Ge O O O Ge Ge O O O O O O O", "tags": "101100001101111010111001000011101101111100010001011101000000111001010010112112121122211212111222212212111212222211222221211211111212212111122212111111111111111111111111", "positions_angstrom": [[0.976, 9.213, 9.933], [8.443, 6.073, 7.8], [6.322, 6.202, 12.52], [5.312, 1.058, 9.237], [9.724, 2.888, 8.281], [2.887, 0.908, 7.985], [4.263, 3.494, 6.953], [10.034, 6.24, 5.79], [2.738, 1.242, 13.276], [2.301, 9.577, 12.125], [4.219, 4.968, 6.286], [9.955, 6.694, 10.016], [3.84, 1.714, 9.088], [3.682, 8.374, 10.064], [6.975, 3.701, 12.196], [7.697, 0.242, 5.811], [2.434, 1.902, 11.827], [8.454, 5.959, 6.166], [6.748, 1.246, 11.658], [2.818, 5.906, 14.777], [7.528, 5.198, 12.102], [3.634, 6.554, 8.148], [2.22, 6.694, 5.984], [1.142, 1.28, 11.041], [1.938, 1.7, 6.899], [7.77, 4.581, 5.576], [6.352, 8.117, 6.07], [4.83, 7.526, 5.926], [7.952, 5.315, 10.496], [5.923, 0.349, 10.582], [9.75, 2.716, 12.126], [3.028, 2.708, 6.197], [8.922, 8.816, 8.925], [9.014, 5.614, 9.28], [8.655, 2.882, 7.093], [9.414, 1.887, 9.592], [4.42, 5.874, 10.58], [8.849, 2.067, 16.427], [3.499, 1.871, 10.653], [10.023, 1.512, 11.06], [7.491, 9.409, 8.454], [9.236, 10.458, 5.367], [0.541, 7.594, 7.884], [9.987, 0.888, 16.264], [6.641, 9.567, 5.338], [3.904, 3.24, 8.545], [10.012, 4.357, 8.916], [6.861, 9.744, 9.899], [6.643, 8.289, 7.653], [3.399, 6.807, 9.722], [6.55, 2.324, 12.867], [4.772, 10.217, 11.513], [7.672, 0.173, 7.445], [0.243, 7.866, 12.181], [0.144, 10.117, 7.652], [0.609, 8.67, 5.483], [5.844, 3.1, 6.782], [0.024, 8.908, 8.732], [0.727, 7.261, 6.284], [7.322, 1.73, 5.258], [0.558, 6.6, 11.187], [3.308, 1.985, 15.866], [1.953, 6.49, 10.394], [1.306, 0.767, 5.727], [0.179, 10.134, 6.022], [3.715, 9.015, 11.565], [0.671, 2.4, 7.7], [0.33, 5.388, 12.205], [3.73, 6.478, 6.55], [7.495, 7.1, 5.524], [2.046, 3.426, 12.152], [7.357, 3.101, 6.165], [3.894, 6.91, 15.469], [1.975, 8.881, 19.087], [7.378, 7.164, 23.314], [8.765, 1.948, 18.547], [5.07, 8.867, 20.125], [8.526, 1.914, 23.741], [4.587, 3.91, 18.172], [8.852, 3.665, 21.928], [6.286, 5.249, 15.536], [10.192, 8.98, 20.165], [3.276, 5.41, 23.739], [0.878, 3.661, 21.736], [0.839, 8.913, 23.694], [3.786, 1.966, 18.103], [9.85, 6.052, 14.773], [8.527, 8.912, 23.742], [1.008, 3.544, 19.49], [6.127, 3.666, 21.729], [0.788, 7.356, 19.589], [1.002, 0.028, 19.598], [8.426, 8.592, 17.205], [7.378, 3.664, 23.315], [3.282, 8.917, 23.738], [6.086, 8.915, 23.683], [4.718, 8.916, 22.208], [7.455, 8.805, 19.246], [9.97, 8.914, 22.219], [3.281, 1.914, 23.738], [4.245, 7.933, 12.622], [3.597, 3.664, 21.921], [10.337, 0.491, 17.871], [7.565, 0.302, 17.867], [4.798, 0.288, 18.041], [3.602, 7.164, 21.928], [1.887, 3.11, 17.611], [4.717, 1.916, 22.208], [7.381, 0.162, 23.315], [0.837, 1.915, 23.696], [9.969, 1.915, 22.22], [2.131, 3.662, 23.318], [6.234, 3.648, 19.648], [10.297, 5.413, 20.038], [8.85, 7.167, 21.923], [6.081, 5.415, 23.686], [2.131, 7.164, 23.319], [6.128, 7.162, 21.727], [0.88, 7.167, 21.735], [4.877, 5.41, 20.141], [3.601, 0.167, 21.921], [10.225, 1.872, 20.082], [0.796, 1.474, 15.566], [2.136, 0.163, 23.32], [9.05, 10.169, 15.754], [6.286, 7.248, 19.599], [7.427, 5.441, 19.852], [7.355, 1.903, 19.918], [2.276, 1.64, 19.474], [0.834, 5.418, 23.687], [4.763, 6.811, 18.051], [8.524, 5.417, 23.738], [4.715, 5.413, 22.21], [8.852, 5.412, 18.362], [6.085, 1.917, 23.682], [4.882, 2.035, 19.97], [9.959, 3.645, 18.332], [5.71, 6.996, 16.205], [7.41, 2.037, 14.238], [8.854, 0.164, 21.929], [0.88, 0.163, 21.739], [6.129, 0.163, 21.729], [6.165, 0.028, 19.481], [9.965, 5.417, 22.214], [3.468, 5.467, 13.321], [7.496, 3.689, 18.01], [6.843, 0.523, 15.84], [7.369, 3.643, 15.838], [4.101, 1.434, 14.367], [7.315, 6.799, 17.678], [3.852, 5.437, 18.684], [6.034, 2.23, 16.47], [0.638, 9.478, 11.612], [8.592, 5.413, 13.315], [1.313, 6.497, 14.745], [1.747, 3.054, 15.809], [5.174, 0.144, 14.754], [2.18, 5.52, 19.117], [5.015, 2.566, 13.377], [0.485, 3.775, 12.801], [4.607, 6.26, 12.283], [9.02, 4.959, 16.268], [9.691, 0.014, 11.695], [0.449, 3.855, 14.556], [9.889, 7.228, 18.151], [2.773, 4.519, 15.645], [9.062, 7.578, 15.606], [6.637, 8.834, 16.195]]}, "structure_after_r2SCAN": {"cell_angstrom": [10.5, 10.5, 29.0], "elements": "O O O O Si O Si O O O O O Si O O Si Si Si O Si Si O O O Si O Si O O Si O O O Si O O O O O Si Si O O Si O O O O O Si Si O O O O O O Si Si O Si O O O Si Si O O Si O O Si O O Hf Hf O O O O O O O O O Hf Hf O Hf O Hf Hf Hf Hf O O Hf O Hf O O O O O O O O Hf Hf O Hf Hf Hf O O O Hf O O O O O O Hf O Hf O O O O O O Hf Hf O O O Hf O O O O Hf Hf O O Zr Zr Ge O Ge O Ge O O Ge O O O Ge Ge O O O O O O O", "tags": "101100001101111010111001000011101101111100010001011101000000111001010010112112121122211212111222212212111212222211222221211211111212212111122212111111111111111111111111", "positions_angstrom": [[0.963, 9.212, 9.945], [8.443, 6.073, 7.8], [6.342, 6.288, 12.464], [5.314, 1.007, 9.145], [9.724, 2.888, 8.281], [2.887, 0.908, 7.985], [4.263, 3.494, 6.953], [10.034, 6.24, 5.79], [2.621, 1.477, 13.147], [2.309, 9.668, 12.12], [4.219, 4.968, 6.286], [10.002, 6.718, 9.984], [3.864, 1.701, 9.041], [3.642, 8.425, 10.032], [6.778, 3.77, 11.868], [7.697, 0.242, 5.811], [2.38, 2.033, 11.653], [8.454, 5.959, 6.166], [6.776, 1.278, 11.483], [2.833, 5.992, 14.652], [7.468, 5.201, 12.009], [3.634, 6.554, 8.148], [2.22, 6.694, 5.984], [1.115, 1.337, 10.89], [1.938, 1.7, 6.899], [7.77, 4.581, 5.576], [6.352, 8.117, 6.07], [4.83, 7.526, 5.926], [7.969, 5.417, 10.454], [5.914, 0.328, 10.508], [9.734, 2.793, 12.016], [3.028, 2.708, 6.197], [8.924, 8.823, 8.929], [9.044, 5.641, 9.258], [8.655, 2.882, 7.093], [9.352, 1.877, 9.547], [4.464, 5.928, 10.526], [8.928, 2.19, 16.099], [3.532, 1.841, 10.599], [9.999, 1.549, 11.001], [7.491, 9.409, 8.454], [9.236, 10.458, 5.367], [0.541, 7.594, 7.884], [10.032, 0.98, 15.94], [6.641, 9.567, 5.338], [3.904, 3.24, 8.545], [10.012, 4.357, 8.916], [6.834, 9.68, 9.893], [6.643, 8.289, 7.653], [3.405, 6.846, 9.712], [6.499, 2.399, 12.622], [4.781, 10.242, 11.483], [7.672, 0.173, 7.445], [0.231, 7.94, 12.174], [0.144, 10.117, 7.652], [0.609, 8.67, 5.483], [5.844, 3.1, 6.782], [0.024, 8.908, 8.732], [0.727, 7.261, 6.284], [7.322, 1.73, 5.258], [0.567, 6.682, 11.179], [3.362, 2.101, 15.648], [1.985, 6.511, 10.452], [1.306, 0.767, 5.727], [0.179, 10.134, 6.022], [3.701, 9.063, 11.536], [0.671, 2.4, 7.7], [0.229, 5.528, 12.268], [3.73, 6.478, 6.55], [7.495, 7.1, 5.524], [1.957, 3.583, 11.782], [7.357, 3.101, 6.165], [3.931, 7.03, 15.23], [2.004, 8.988, 18.739], [7.412, 7.27, 22.973], [8.81, 2.073, 18.212], [5.109, 8.978, 19.781], [8.56, 2.021, 23.401], [4.607, 3.982, 17.871], [8.886, 3.772, 21.588], [6.29, 5.343, 15.274], [10.222, 9.075, 19.825], [3.31, 5.517, 23.399], [0.912, 3.768, 21.395], [0.873, 9.02, 23.354], [3.818, 2.033, 17.852], [9.886, 6.167, 14.492], [8.561, 9.019, 23.401], [1.023, 3.673, 19.188], [6.161, 3.773, 21.389], [0.826, 7.47, 19.238], [1.027, 0.124, 19.264], [8.472, 8.718, 16.869], [7.412, 3.771, 22.975], [3.316, 9.024, 23.398], [6.12, 9.022, 23.342], [4.752, 9.023, 21.868], [7.494, 8.912, 18.919], [10.004, 9.021, 21.879], [3.315, 2.021, 23.397], [4.221, 7.957, 12.568], [3.631, 3.771, 21.58], [10.354, 0.574, 17.548], [7.631, 0.404, 17.545], [4.9, 0.403, 17.683], [3.636, 7.271, 21.588], [1.879, 3.13, 17.382], [4.751, 2.023, 21.868], [7.415, 0.27, 22.974], [0.871, 2.022, 23.356], [10.003, 2.022, 21.88], [2.165, 3.769, 22.978], [6.277, 3.766, 19.304], [10.326, 5.543, 19.708], [8.884, 7.274, 21.583], [6.115, 5.522, 23.345], [2.165, 7.271, 22.979], [6.162, 7.269, 21.387], [0.914, 7.274, 21.394], [4.894, 5.518, 19.804], [3.635, 0.274, 21.581], [10.26, 1.978, 19.743], [0.874, 1.532, 15.286], [2.17, 0.27, 22.98], [9.08, 10.28, 15.418], [6.31, 7.356, 19.266], [7.448, 5.554, 19.533], [7.395, 2.026, 19.577], [2.34, 1.673, 19.212], [0.868, 5.525, 23.346], [4.808, 6.896, 17.728], [8.558, 5.524, 23.398], [4.749, 5.52, 21.87], [8.88, 5.536, 18.045], [6.119, 2.024, 23.342], [4.931, 2.126, 19.649], [9.989, 3.776, 18.027], [5.769, 7.117, 15.901], [7.42, 2.159, 13.941], [8.888, 0.271, 21.589], [0.914, 0.27, 21.399], [6.163, 0.27, 21.388], [6.227, 0.129, 19.15], [9.999, 5.524, 21.874], [3.444, 5.466, 13.199], [7.542, 3.818, 17.675], [6.845, 0.641, 15.561], [7.46, 3.787, 15.475], [4.076, 1.506, 14.145], [7.355, 6.921, 17.358], [3.879, 5.524, 18.332], [6.118, 2.371, 16.14], [0.646, 9.55, 11.616], [8.478, 5.16, 13.286], [1.34, 6.604, 14.627], [1.798, 3.131, 15.592], [5.148, 0.215, 14.501], [2.209, 5.616, 18.782], [4.966, 2.606, 13.119], [0.484, 3.85, 12.644], [4.62, 6.293, 12.231], [9.089, 5.097, 15.984], [9.708, 0.081, 11.705], [0.564, 3.918, 14.38], [9.932, 7.348, 17.791], [2.793, 4.65, 15.575], [9.03, 7.692, 15.222], [6.675, 8.964, 15.895]]}, "run_times": ["melt and quench of 2 cells with the learned potential PET-MAD, 64 runs (168 atoms): 2,061 to 5,232 s each on 4 vCPUs (AMD EPYC, Intel Xeon).", "r²SCAN relaxation, 128 runs (168 atoms): 105 to 713 s each on 16 vCPUs (AMD EPYC, Intel Xeon).", "HSE06 single point, 3 runs (168 atoms): 410 to 518 s each on 16 vCPUs (AMD EPYC)."]}